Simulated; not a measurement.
{"formula": "Sc5GeSe5", "space_group": "C2/m", "property": "relaxed structure and formation energy", "method": {"name": "r²SCAN", "program": "dft", "known_error": "On compounds other than oxides and halides in our tests, it missed measured formation enthalpies by 0.06 eV per atom and volumes by 1.6% on average. Its competing phases and elements may have used any of our builds. Put on one zero, their energies agreed within 0.13 meV per atom in nine of ten, but about one magnetic run in fifty ended in another state."}, "notes": ["A learned potential took the relaxation's first steps, and DFT finished it. No distortion of lower symmetry was looked for, except any that an order of spins or orbitals brings, so the crystal may be unstable against one.", "The hull is built from a list of measured and predicted phases of these elements, in the same method. Most of those were relaxed by a learned potential and then loosely by DFT, which in a few left the potential's cell as it was.", "In our tests the cohesive energies of 22 transition metals missed by 0.4 eV per atom on average, and a compound carries its elements' errors in proportion.", "The states at the Fermi level are averaged over about 0.1 eV.", "A label such as Sc1 counts that element's sites, in the structure's order.", "The formation energy is relative to hcp Sc (ferromagnetic in r²SCAN, unlike the real metal; the moments lower that metal by about 40 meV per Sc atom), diamond Ge and trigonal Se.", "Our list of phases has no other structure of this formula, so none was compared."], "values": {"formation_energy_eV_per_atom": -1.789, "energy_above_hull_meV_per_atom": 0, "cohesive_energy_eV_per_atom": 5.12, "band_gap_eV": 0.0, "states_at_fermi_level_per_eV_per_atom": 0.23, "unenhanced_sommerfeld_coefficient_mJ_per_K2_per_mol_of_atoms": 0.54, "density_g_per_cm3": 4.73, "volume_Å3_per_atom": 22.09, "magnetic_order": "none", "dimensions_of_bonding": 3, "is_polar": false, "nearest_neighbours_Å": {"Sc–Se": 2.66, "Sc–Ge": 2.67}, "neighbours": {"Sc1": "2 Ge at 2.72 Å and 4 Se (2 at 2.74 and 2 at 2.75 Å)", "Sc2 and Sc3": "1 Ge at 2.67 to 2.68 Å and 5 Se at 2.66 to 2.76 Å", "Ge": "6 Sc (2 at 2.67, 2 at 2.68 and 2 at 2.72 Å) [octahedron]", "Se1": "4 Sc (2 at 2.66 and 2 at 2.69 Å)", "Se2 and Se3": "5 Sc at 2.73 to 2.76 Å"}, "shortest_distances_of_other_pairs_Å": {"Sc–Sc": 3.72}, "lowest_mixture_of_other_formulas": [{"formula": "Sc3Se4", "space_group": "C2/m", "share_of_atoms": 0.53, "formation_energy_eV_per_atom": -1.966, "structure_is_by_analogy": true}, {"formula": "Sc3GeSe2", "space_group": "Immm", "share_of_atoms": 0.455, "formation_energy_eV_per_atom": -1.603, "structure_is_from": "OQMD"}, {"formula": "Ge", "share_of_atoms": 0.015}], "energy_above_that_mixture_meV_per_atom": -18}, "structure": {"cell": {"a": 12.214, "b": 5.449, "c": 7.696, "beta": 108.43}, "sites": [["Sc", "2a", 0, 0, 0], ["Sc", "4i", 0.3383, 0, 0.6698], ["Sc", "4i", 0.3407, 0, 0.1707], ["Ge", "2b", 0, 0.5, 0], ["Se", "2d", 0, 0.5, 0.5], ["Se", "4i", 0.1699, 0, 0.3341], ["Se", "4i", 0.1697, 0, 0.8365]], "relaxed_in": "r²SCAN", "before_relaxation": {"source": "a calculated one from the Alexandria database", "space_group": "C2/m", "cell": {"a": 12.234, "b": 5.467, "c": 7.707, "beta": 108.33}, "sites": [["Sc", "2a", 0, 0, 0], ["Sc", "4i", 0.3379, 0, 0.669], ["Sc", "4i", 0.3395, 0, 0.1707], ["Ge", "2b", 0, 0.5, 0], ["Se", "2d", 0, 0.5, 0.5], ["Se", "4i", 0.1683, 0, 0.3349], ["Se", "4i", 0.1689, 0, 0.8351]]}}, "notes_on_the_results": {"notes": ["Through its 4 Se, Sc1 shares edges with 2 Sc, and corners with 12 Sc (Sc–Se–Sc 88 to 180°). Through its 5 Se, Sc2 shares edges with 5 Sc, and corners with 9 Sc (Sc–Se–Sc 88 to 180°). Through its 5 Se, Sc3 shares edges with 6 Sc, and corners with 7 Sc (Sc–Se–Sc 88 to 180°). That count leaves out Ge.", "The relaxed crystal is itself among the listed phases, one from Alexandria.", "No lower state came from starting with parallel spins."]}, "run_times": {"relaxation_and_ground_state": ["The learned potential PET-MAD, first guess at the structure, which DFT may not use (11 atoms): 11 s on 4 vCPUs (AMD EPYC).", "r²SCAN single point, 2 runs (11 atoms): 7 s (36 k-points, spin-polarised) and 11 s (135 k-points, light settings) on 4 vCPUs (AMD EPYC).", "r²SCAN single point, 3 runs (11 atoms): from 6 s (135 k-points, spin-polarised, light settings) to 14 s (420 k-points) on 16 vCPUs (AMD EPYC), summing to 29 s.", "r²SCAN relaxation (11 atoms, 200 k-points, 5 steps): 11 s on 16 vCPUs (AMD EPYC).", "r²SCAN single point with band energies (11 atoms, 200 k-points, bands at 282 k-points): 17 s on 16 vCPUs (AMD EPYC).", "Together these used 17 vCPU-minutes."]}}